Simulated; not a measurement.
{"formula": "Ag2MgGeTe4", "space_group": "I-42m", "property": "refractive index and optical absorption", "method": {"name": "r²SCAN+rVV10 by independent particles, moved to HSE06's gap, without excitons, local fields, phonons or spin–orbit coupling", "program": "dft", "known_error": "In our tests on 54 crystals with direct gaps over 1.2 eV, it missed the refractive index measured below the gap by 3% on average, while Abbe numbers were about a quarter too high, and absorption near the edge was often only half the measured."}, "notes": ["The onsets share the error of HSE06's gap. In our tests on 80 compounds of Cu or Ag, HSE06 missed the measured gap by 0.35 eV on average, and was usually too narrow.", "The remaining notes are on the crystal's structure and ground state.", "The ground state's two gaps alone don't show whether spin–orbit coupling has inverted the bands.", "r²SCAN+rVV10 puts Cu's and Ag's filled d levels too high, so such a compound's gap is typically 0.6 to 1.1 eV too narrow, and can close.", "With spin–orbit coupling a gap in r²SCAN+rVV10 is usually too narrow, unless the bands are inverted, so it needn't be nearer the real one than the gap without."], "caution": "Some of these results are doubtful; see the notes after them.", "structure": {"cell": {"a": 6.311, "c": 12.633}, "sites": [["Ag", "4d", 0, 0.5, 0.25], ["Mg", "2a", 0, 0, 0], ["Ge", "2b", 0, 0, 0.5], ["Te", "8i", 0.2353, 0.2353, 0.377]], "relaxed_in": "r²SCAN+rVV10", "starting_structure": "a calculated one, made by putting other elements into a structure from the Materials Project or the Crystallography Open Database and relaxing it with the learned potential PET-OMat"}, "values": {"refractive_index_at_long_wavelengths": 3.05, "electronic_permittivity": 9.32, "refractive_index_at_589_nm": 2.85, "refractive_index_at_589_nm_by_polarisation": {"across c": 2.71, "along c": 3.16}, "birefringence_at_long_wavelengths": 0.167, "birefringence_at_589_nm": 0.454, "abbe_number": null, "onset_of_direct_absorption_at_1_per_μm_eV": 0.84, "onset_above_band_gap_eV": 0.04, "onset_of_direct_absorption_at_10_per_μm_eV": 1.51, "direct_absorption_at_589_nm_per_μm": 22, "efficiency_of_an_ideal_solar_cell_0.5_μm_thick_by_direct_absorption_percent": 24.9}, "ground_state": {"method": "r²SCAN+rVV10", "program": "dft", "energy_above_hull_meV_per_atom": 37, "magnetic_order": "none"}, "notes_on_the_results": {"notes": ["Every transition is moved up by 0.46 eV, which makes the least direct gap 0.81 eV, as in HSE06. That is also its band gap.", "The transition across r²SCAN+rVV10's least direct gap, at Γ, is allowed: its Kane energy 2|p|²/m is 2.8 eV, as a mean over polarisations (4.2 across c and 0.00 along c). That is summed over the 2 transitions within about 0.03 eV of the lowest.", "Some polarisation reaches 1 per μm at 0.82 eV, and at 1.06 eV all of them do, a spread of 0.24 eV. By axis, it is first reached at 0.82 eV across c and 1.06 eV along c.", "Up to 8 eV, the mean ε₂, smoothed, has peaks of 5.7 at 2.0 eV, 10 at 4.7 eV and 11 at 5.7 eV.", "Light of 589 nm lies above the direct gap, so the index there is the real part of a complex one, which we haven't tested and which can change fast with the wavelength. The mean index doesn't rise from 656 nm to 486, where it is 3.15 and 2.80, so it has no Abbe number.", "Sunlight (AM1.5G) offers 54.0 mA/cm² above the band gap of 0.81 eV, of which a film 500 nm thick on a mirror, with no reflection at its front, absorbs 51.7. With only the radiative loss of a perfect absorber with that gap, a film's efficiency would be 24.9%. That is as uncertain as the absorption near the edge.", "The shift exceeds the gap that it corrects, so the strength of the absorption near the edge is uncertain. If p, d or f levels of Te form a band edge, spin–orbit coupling mixes them, which can shrink the spread between polarisations.", "Spin–orbit coupling, which is left out, narrows the least direct gap by 0.24 eV, and may move the onsets by as much."]}, "run_times": {"this_property": ["HSE06 single point with band energies (8 atoms, 75 k-points, bands at 2 k-points): 50 s on 16 vCPUs (AMD EPYC).", "HSE06 single point (8 atoms, 75 k-points): 34 s on 16 vCPUs (AMD EPYC).", "r²SCAN+rVV10 single point with independent-particle optics, 2 runs (8 atoms, 147 k-points): 34 s (1 k-point for the optics, 12 empty bands) and 3.9 min (45 empty bands) on 4 vCPUs (Intel Xeon).", "Together these used 40 vCPU-minutes."]}}